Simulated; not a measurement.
{"formula": "LaMgPd6", "space_group": "P4/mmm", "property": "optical response and colour of a metal", "method": {"name": "r²SCAN", "program": "dft", "known_error": "In our tests on 21 metals, its reflectance near 633 nm missed the measured one by 4 percentage points in the median, but by 19 to 28 in copper, TiN and AuAl₂, and in an earlier test by 38 in VN."}, "notes": ["The spectrum is that of independent particles, without local fields or spin–orbit coupling. The free electrons' damping isn't calculated, but taken as 0.1 eV. The transitions between bands are smeared by 0.1 eV, and their lifetimes, which would smooth peaks and dips, are left out.", "A reflectance is a flat surface's at normal incidence, and the colour is that of its mirror reflection in daylight. They and ε are means over polarisations. The film is free-standing and has that mean ε, and the sunlight is AM1.5G. The sphere is far smaller than the wavelength, and a value for a range is a mean over photon energy. The dip is the lowest clear local minimum from 390 to 750 nm, and its place is only rough.", "r²SCAN misplaces the f levels of La, so the transitions from or to them are unreliable.", "The lowest plasmon is taken as the first energy at which ε₁ rises through zero with an ε₂ under 2, or under 5 if that zero is sharp. The strongest peak of energy loss can lie far higher. Over 8 eV ε₁ often grazes zero, so the plasmon can be many eV wide, and another zero could have counted. Its energy hasn't been tested against measurement."], "structure": {"cell": {"a": 4.133, "c": 7.93}, "sites": [["La", "1a", 0, 0, 0], ["Mg", "1b", 0, 0, 0.5], ["Pd", "1c", 0.5, 0.5, 0], ["Pd", "1d", 0.5, 0.5, 0.5], ["Pd", "4i", 0, 0.5, 0.269]], "relaxed_in": "r²SCAN", "starting_structure": "a calculated one from the Alexandria database"}, "values": {"unscreened_plasma_energy_of_free_electrons_eV": 3.89, "least_unscreened_plasma_energy_over_polarisations_eV": 3.79, "polarisation_of_plasmon_and_onset": "none, as they are those of the mean ε", "lowest_plasmon_eV": 9.46, "interband_onset_eV": null, "reflectance_percent": {"450 nm": 52, "550 nm": 47, "633 nm": 48, "650 nm": 49}, "permittivity_at_633_nm": {"ε1": 3.7, "ε2": 17}, "dip_in_reflectance": {"wavelength_nm": 570, "reflectance_percent": 46}, "interband_ε2": {"0.5 eV": 22, "0.75 eV": 26, "1 eV": 22, "1.25 eV": 20, "1.5 eV": 22, "2 eV": 17, "3 eV": 16, "5 eV": 7.5}, "colour_CIELAB": {"L*": 75, "a*": 1, "b*": -5, "C*": 5}, "sunlight_absorbed_by_an_opaque_piece_percent": 48, "daylight_through_a_10_nm_film_percent": 25, "width_of_hyperbolic_range_eV": 0.0, "absorption_of_a_small_sphere_in_water_um2_per_um3": {"400 to 700 nm": 13, "700 to 1350 nm": 5.7}, "mean_interband_ε2_from_800_to_2500_nm": 22}, "ground_state": {"method": "r²SCAN", "program": "dft", "energy_above_hull_meV_per_atom": 25, "magnetic_order": "none"}, "notes_on_the_results": {"notes": ["The free electrons' plasma energy is 3.89 eV (3.9 across c and 3.8 along c). The mean ε₁ first rises through zero at 0.89 eV, but with an ε₂ of 26 that is too damped to count as a plasmon. The lowest zero that is sharp, or has little loss, is the plasmon at 9.46 eV.", "The mean ε₂ of the transitions between bands is already over 1 at 0.3 eV, the lowest energy that is looked at, so no onset is given. A clear window, in which it stays under 1 just above the plasmon, is looked for only where the plasmon lies under 5 eV.", "The absorption of a small sphere of it in water has no strong, clear peak between 0.5 and 5 eV, but rises to 68 μm² per μm³ by 5 eV. The sphere's plasmon needs ε₁ near −3.5 and a small ε₂.", "From 0.65 eV to 1.02 eV, ε₁ is negative for one polarisation and positive for another, and that is the widest of several such stretches. But to count as hyperbolic it has to be larger in size than ε₂ in both, and no such range is 0.05 eV wide. Within that stretch it comes nearest at 0.72 eV, where ε is −5.5 + 31i across c and 3.7 + 27i along c."]}, "run_times": {"this_property": ["r²SCAN single point with independent-particle optics (8 atoms, 432 k-points, 149 bands, k·p interpolation between the k-points): 2.0 min on 4 vCPUs (AMD EPYC)."]}}